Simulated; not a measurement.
{"formula": "VW2Se2S4", "space_group": "P3m1", "property": "piezoelectric response", "method": {"name": "r²SCAN+U+rVV10 (U = 1 eV on V and 3 eV on W), from the Berry phases and stresses of strained cells, the Born charges and the vibrations at Γ, at 0 K", "program": "dft", "known_error": "In our tests of r²SCAN on three crystals like wurtzite, d₃₃ was 2 to 20% from the measured one, and a soft crystal's coefficients, or those whose electrons' and atoms' parts largely cancel, can be much further off; none of those tests was on a magnet or was in r²SCAN+U+rVV10."}, "notes": ["The coefficients are the independent ones of one domain, in Voigt's notation, with x along a and y in the plane of a and b. e is for a held strain, and d for a free crystal. Both change sign in the inverted crystal.", "The values leave out spin–orbit coupling.", "The remaining notes are on the crystal's structure and ground state.", "r²SCAN+rVV10 can choose the wrong magnetic order, or give one to a crystal that really has none."], "caution": "Some of these results are doubtful; see the notes after them.", "values": {"largest_longitudinal_e_C_per_m2": null, "largest_longitudinal_d_pC_per_N": null, "largest_shear_d_pC_per_N": null, "size_of_hydrostatic_d_pC_per_N": null, "largest_longitudinal_g_mV_m_per_N": null, "largest_thickness_coupling_k2_percent": null, "largest_shear_thickness_coupling_k2_percent": null, "largest_clamped_film_e31f_C_per_m2": null, "largest_harvesting_figure_GPa": null, "e_C_per_m2": null, "d_pC_per_N": null}, "structure": {"cell": {"a": 3.212, "c": 19.498}, "sites": [["V", "1a", 0, 0, 0], ["W", "1a", 0, 0, 0.3546], ["W", "1b", "1/3", "2/3", 0.6732], ["Se", "1b", "1/3", "2/3", 0.0828], ["Se", "1b", "1/3", "2/3", 0.9172], ["S", "1a", 0, 0, 0.5938], ["S", "1a", 0, 0, 0.7527], ["S", "1b", "1/3", "2/3", 0.2752], ["S", "1b", "1/3", "2/3", 0.434]], "relaxed_in": "r²SCAN+rVV10", "starting_structure": "a calculated one from the Alexandria database"}, "ground_state": {"method": "r²SCAN+rVV10", "program": "dft", "energy_above_hull_meV_per_atom": 25, "magnetic_order": "ferromagnetic", "kind_of_order_is_decided_in_this_method": false}, "notes_on_the_results": {"notes": ["No reliable coefficients were found. In r²SCAN+rVV10 the gap is under 0.3 eV, so the crystal was relaxed again in r²SCAN+U+rVV10, with a U of 1 eV on V and 3 eV on W. These results are for that crystal, and the structure that is given is the one from which it began. The new cell is 0.4% larger, and its gap on the k-mesh is 0.51 eV. With the atoms free, the lowest eigenvalue of the elastic constants, which counts a shear's constant twice, is −1037.4 GPa, and still −13.3 GPa with the vibrations and strains stiffened by their likely error, so in this method the structure is mechanically unstable. The lowest eigenvalue belongs to the strain ε₄, with x along a and y in the plane of a and b. What the strained cells gave in r²SCAN+U+rVV10 follows. Those numbers are for a cell that is held in this shape, and don't count as results. Elastic constants, with the atoms free and no field: C₁₁ = 203, C₁₂ = 58.5, C₁₃ = 7.3, C₃₃ = 42.2, C₄₄ = −519 and C₁₄ = −0.2 GPa. Piezoelectric stress coefficients, with x along a and y in the plane of a and b: e₁₅ = 0.10, e₂₂ = −0.16, e₃₁ = −0.01 and e₃₃ = −0.01 C/m².", "The lowest vibration at Γ, at 3 cm⁻¹, is too near zero to tell whether the crystal would distort.", "The remaining notes are on the crystal's structure and ground state.", "The magnetic order is undecided, since the lowest states are too close to rank with confidence.", "The V ions lie on a symmetry axis and, by a rough count from the net moment, may have their d level partly filled, and no run started from a Jahn–Teller distortion that alternates from ion to ion. So r²SCAN+rVV10 could have missed a gap that needs such a distortion, or an order of the orbitals or charges.", "Calculated moments can open a gap as narrow as this crystal's in one that is really a metal, as r²SCAN's do in TaSe₂, though a real gap may also be wider."]}, "run_times": {"this_property": ["r²SCAN+U+rVV10 single point, 2 runs (9 atoms, spin-polarised): 14 s (98 k-points) and 28 s (288 k-points) on 4 vCPUs (AMD EPYC).", "r²SCAN+U+rVV10 relaxation, 2 runs (9 atoms, spin-polarised): 13 s (288 k-points, 2 steps) and 16 s (144 k-points, 7 steps) on 16 vCPUs (AMD EPYC).", "r²SCAN+U+rVV10 single point with band energies, 2 runs (9 atoms, 288 k-points, spin-polarised): 14 s (bands at 53 k-points) and 28 s (bands at 122 k-points) on 16 vCPUs (AMD EPYC).", "r²SCAN+U+rVV10 finite-difference Γ-point phonons with their ground state (9 atoms, 200 k-points, spin-polarised): 3.2 min on 16 vCPUs (AMD EPYC).", "r²SCAN+U+rVV10 single point with Berry-phase polarisation (9 atoms, 288 k-points, spin-polarised): 28 s on 4 vCPUs (AMD EPYC).", "r²SCAN+U+rVV10 single point with Berry-phase polarisation, 23 runs (9 atoms, spin-polarised): from 18 s to 61 s (both of those: 588 k-points) on 16 vCPUs, summing to 10 min.", "HSE06 single point (9 atoms, 98 k-points, spin-polarised): 56 s on 16 vCPUs (AMD EPYC).", "HSE06 DFPT permittivity and Born charges with their ground state (9 atoms, 98 k-points, 128-point k-mesh for the field's response in a reduced basis, 288-point k-mesh for the sum of the electric susceptibility, 16-point k-mesh for the exact exchange in that response, spin-polarised): 39 min on 32 vCPUs (Intel Xeon).", "Together these used 25 vCPU-hours."]}}